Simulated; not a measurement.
{"film": "densified amorphous SiO₂", "guest": "Re", "method": "Plane-wave PAW DFT in our DFT code, at Γ, in fixed periodic cells with one added atom of the guest. Many starts were proposed by a learned potential, and r²SCAN found every structure here, with a cutoff of 330 eV, coarse grids and a held total spin. Energies are single points at those structures, with a free spin and the program's search for lower electronic states, in r²SCAN, r²SCAN+rVV10 and PBEsol at 570 eV, and in HSE06 and DD-PBE0 at 510 eV. (The cutoffs are smooth, and the program's warnings quote their upper ends, 10% higher.) Another method may prefer another site, spin or path than r²SCAN's. DD-PBE0 is PBE0 with 1/ε∞ of exact exchange, here 0.43. A full shell with a wide gap was tested for a magnetic state only in r²SCAN. There is no spin–orbit coupling, and no thermal or zero-point term. A cell's highest filled and lowest empty Kohn–Sham levels are given where they lie at the guest, shifted for its images, which can put them outside the gap.", "cells": "The film is modelled by 5 periodic cells, with no surface, which were chosen from 12 for a low energy and a wide gap. Each was built from chosen groups, with no dangling bond, by Wooten, Winer and Weaire's bond switching on our own rough springs, at a chosen 2.7 g/cm³, so its chemistry is assumed, and a deposited film has more defects. The learned potential PET-MAD-S 1.6 then relaxed each, with or without a brief anneal, and kept whichever of 40 or more local disturbances lowered it, and r²SCAN+rVV10 relaxed it to zero stress. This record uses 2 of them.", "check_against_measurements": "We found no measured energy of solution or charge level to check these against. Ten ions' bonds in silica, two silicate glasses and As₂Se₃ were a mean of 3.7% from those in X-ray absorption, and mostly too long, which missed our mark of 3%. The measured ions have compensating charges nearby, which these lack, and six are in a glass of another composition.", "known_errors": "Cells scatter by a median 0.14 eV, and in 10 trials another seed's first search moved the stablest energy by a mean of 0.15 eV (each about 6% of a typical one), and at worst by 0.65 eV. In cells four times as large, 9 energies at charge +1 moved by a mean of 0.02 eV (about 1%), 16 at +2 by 0.10 eV (2%), and 10 at higher charges by 0.25 eV (5%), and at worst by 0.53 eV. About a tenth of charged sites have a potential that is centred away from the guest, and can be further off. VASP's r²SCAN, at the same structures, differed from 21 energies of solution by a mean of 0.04 eV (1.5%). A search twice as hard found a site over 0.1 eV lower for 16 of 81 charges, and ended that much higher for 3. Real films have rarer and deeper sites, and other defects, than a few small cells do, and their density may differ.", "film_alone": {"atoms_in_a_cell": {"Si": 40, "O": 80}, "density_g_per_cm3": 2.57, "r²SCAN_permittivity_at_Γ_as_a_median_of_three_cells": {"static": 4.32, "optical": 2.33}, "gap_at_Γ_eV": {"r²SCAN": 6.37, "r²SCAN+rVV10": 6.26, "PBEsol": 5.62, "HSE06": 7.54, "DD-PBE0": 10.23}}, "definitions": "An energy of solution is that of moving one atom from its own crystal (hcp Re, relaxed in each semilocal method on a dense mesh), or from the vacuum, to the lowest site found in a cell. Any electrons go to or from the middle of that method's gap. A real contact sets another Fermi level, and each eV higher adds the charge × 1 eV, so a negative energy needn't mean that the metal dissolves. A charge is the whole cell's, and needn't be the guest's oxidation state. Its images are corrected by Kumagai and Oba's scheme. Charges from 0 to +3 were tried. A learned potential relaxed over 100 starts in a cell, in its voids and its bonds, and at each charge r²SCAN relaxed the lowest few and some others. The guest replaces no atom, so a slow reaction with the film could end lower. A charge has values only if r²SCAN leaves no loose electron, hole or spin in the film in at least half of the cells, though the film's own bonds may take up or give a pair of electrons. A level under 0 or over the gap lies in a band. Two of the film's atoms count as bonded up to 0.33 Å over their covalent radii's sum, unless both are Si, Ge, B or P and they share two or more N, O or C neighbours. A bond is listed as broken or made only if their distance also changes by over 0.5 Å, and a metal's contacts with metals, Si or Ge aren't listed.", "stablest_charge_at_mid-gap": {"r²SCAN": "+1", "r²SCAN+rVV10": "+1", "PBEsol": "0", "HSE06": "+1", "DD-PBE0": "+1"}, "its_mean_energy_of_solution_eV": {"from_its_crystal": {"r²SCAN": 5.88, "r²SCAN+rVV10": 5.83, "PBEsol": 6.51}, "from_the_free_atom": {"r²SCAN": -1.63, "r²SCAN+rVV10": -2.13, "PBEsol": -2.28, "HSE06": -1.28, "DD-PBE0": -1.42}}, "references'_moments_μB": {"the_free_atom": 5.0}, "mean_charge_levels_over_the_valence_edge_eV": {"r²SCAN": {"+3/+2": 1.36, "+2/+1": 1.56, "+1/0": 3.32}, "r²SCAN+rVV10": {"+3/+2": 1.38, "+2/+1": 1.55, "+1/0": 3.31}, "PBEsol": {"+3/+1": 1.24, "+1/0": 2.67}, "HSE06": {"+3/+2": 2.14, "+2/+1": 2.55, "+1/0": 4.27}, "DD-PBE0": {"+3/+2": 3.58, "+2/+1": 4.25, "+1/0": 6.08}}, "methods_agree_on": {"the_stablest_charge": false, "the_sign_from_its_crystal": true, "the_sign_from_the_free_atom": true}, "by_charge": {"0": {"mean_from_its_crystal_eV": {"r²SCAN": 6.01, "r²SCAN+rVV10": 6.01, "PBEsol": 6.51}, "mean_from_the_free_atom_eV": {"r²SCAN": -1.49, "r²SCAN+rVV10": -1.95, "PBEsol": -2.28, "HSE06": -0.79, "DD-PBE0": -0.46}, "r²SCAN_lowest_sites": {"cell 1": {"from_its_crystal_eV": 6.11, "film's_bonds_changed": {"broken": {"Si–O": 1}}, "neighbours_Å": "O 1.91, O 2.33, Si 2.36, O 2.38", "guest's_Bader_charge_e": 0.78, "cell's_moment_μB": 3.0, "guest's_Hirshfeld_moment_μB": 2.48, "highest_filled_level": {"over_the_film's_valence_edge_eV": 3.95, "share_on_the_guest": 0.74}, "lowest_empty_level": {"over_the_film's_valence_edge_eV": 5.19, "share_on_the_guest": 0.64}, "atoms_within_3.6_Å_of_the_guest_xyz": "O -0.10 0.53 -1.84; O -2.15 0.84 0.29; Si 2.26 -0.61 0.28; O -0.90 -0.25 2.19; O 1.21 2.32 0.96; Si -2.45 0.03 1.67; Si 1.05 0.33 -2.93; O -1.10 -2.96 0.41; O -0.86 3.12 -0.40; O 2.86 0.33 1.56; Si -2.28 2.45 -0.09; O 2.50 -2.16 0.76; O 1.60 -1.21 -2.87; O 1.27 -1.13 3.11; Si 0.65 3.50 0.01; Si -0.31 -1.27 3.35"}, "cell 2": {"from_its_crystal_eV": 5.92, "film's_bonds_changed": {"broken": {"Si–O": 2}}, "neighbours_Å": "O 1.91, O 1.92, O 2.33, Si 2.38, Si 2.48", "guest's_Bader_charge_e": 0.64, "cell's_moment_μB": 1.0, "guest's_Hirshfeld_moment_μB": 0.74, "highest_filled_level": {"over_the_film's_valence_edge_eV": 2.56, "share_on_the_guest": 0.63}, "lowest_empty_level": {"over_the_film's_valence_edge_eV": 3.92, "share_on_the_guest": 0.69}, "atoms_within_3.6_Å_of_the_guest_xyz": "O 1.53 -0.24 -1.12; O -1.84 0.27 0.47; O -1.45 -0.35 -1.80; Si 0.88 2.12 0.62; Si -0.52 -0.14 2.42; Si -2.75 0.08 -0.85; O -0.55 2.87 0.95; O 1.85 2.07 1.93; O -0.81 1.35 3.07; O -1.95 -0.95 2.71; O 2.17 -2.07 1.77; Si 2.83 0.00 -2.05; O 1.65 3.14 -0.44"}}}, "+1": {"mean_from_its_crystal_eV": {"r²SCAN": 5.88, "r²SCAN+rVV10": 5.83, "PBEsol": 6.65}, "mean_from_the_free_atom_eV": {"r²SCAN": -1.63, "r²SCAN+rVV10": -2.13, "PBEsol": -2.14, "HSE06": -1.28, "DD-PBE0": -1.42}, "r²SCAN_lowest_sites": {"cell 1": {"from_its_crystal_eV": 5.8, "charge_correction_in_that_eV": 0.38, "film's_bonds_changed": {"broken": {"Si–O": 1}}, "neighbours_Å": "O 1.88, O 2.28, O 2.31, Si 2.46, O 2.69", "guest's_Bader_charge_e": 1.21, "cell's_moment_μB": 4.0, "guest's_Hirshfeld_moment_μB": 3.32, "highest_filled_level": {"over_the_film's_valence_edge_eV": 0.99, "share_on_the_guest": 0.61}, "lowest_empty_level": {"over_the_film's_valence_edge_eV": 3.16, "share_on_the_guest": 0.76}, "atoms_within_3.6_Å_of_the_guest_xyz": "O 0.01 0.56 -1.80; O -2.10 0.86 0.27; O -0.90 -0.26 2.12; Si 2.38 -0.58 0.27; O 1.22 2.25 0.83; Si -2.47 0.06 1.66; O -1.07 -2.86 0.34; Si 1.11 0.35 -2.99; O -0.86 3.10 -0.46; O 2.39 -2.14 0.65; O 2.89 0.36 1.54; Si -2.29 2.48 -0.13; O 1.27 -1.12 3.04; O 1.62 -1.19 -2.90; Si -0.30 -1.26 3.32; Si 0.66 3.50 -0.06"}, "cell 2": {"from_its_crystal_eV": 5.96, "charge_correction_in_that_eV": 0.38, "film's_bonds_changed": {"broken": {"Si–O": 1}}, "neighbours_Å": "O 1.86, O 2.17, O 2.32, Si 2.44", "guest's_Bader_charge_e": 0.97, "cell's_moment_μB": 4.0, "guest's_Hirshfeld_moment_μB": 3.27, "highest_filled_level": {"over_the_film's_valence_edge_eV": 1.22, "share_on_the_guest": 0.64}, "lowest_empty_level": {"over_the_film's_valence_edge_eV": 3.1, "share_on_the_guest": 0.76}, "atoms_within_3.6_Å_of_the_guest_xyz": "O 1.32 -0.36 -1.25; O -1.95 -0.11 0.95; O -1.78 -0.30 -1.46; Si 0.53 2.25 0.78; Si -3.01 -0.04 -0.38; O -1.05 2.70 1.01; Si -1.66 -0.21 2.62; O -0.40 -1.16 2.90; O 1.75 -2.00 1.73; Si 2.67 0.01 -2.05; O 1.29 2.25 2.20; Si -1.52 -0.30 -3.09; O 1.29 3.28 -0.24; O -0.22 0.53 -3.51"}}}, "+2": {"mean_from_its_crystal_eV": {"r²SCAN": 7.51, "r²SCAN+rVV10": 7.41, "PBEsol": 8.27}, "mean_from_the_free_atom_eV": {"r²SCAN": 0.0, "r²SCAN+rVV10": -0.55, "PBEsol": -0.52, "HSE06": -0.06, "DD-PBE0": -0.56}, "r²SCAN_lowest_sites": {"cell 1": {"from_its_crystal_eV": 7.73, "charge_correction_in_that_eV": 1.51, "film's_bonds_changed": "none", "neighbours_Å": "O 2.08, O 2.14, O 2.17, O 2.17", "guest's_Bader_charge_e": 1.36, "cell's_moment_μB": 3.0, "guest's_Hirshfeld_moment_μB": 2.66, "highest_filled_level": {"over_the_film's_valence_edge_eV": 0.97, "share_on_the_guest": 0.76}, "lowest_empty_level": {"over_the_film's_valence_edge_eV": 2.37, "share_on_the_guest": 0.79}, "atoms_within_3.6_Å_of_the_guest_xyz": "O 0.17 2.05 -0.32; O -1.36 -0.32 1.62; O 0.16 -2.01 0.81; O 0.93 0.49 -1.90; Si 0.33 2.07 -2.01; Si -0.65 -1.69 2.26; O -1.50 2.28 1.60; Si -2.43 1.00 1.83; Si 2.44 -0.21 -2.22; O 2.04 0.45 2.58; Si -0.65 3.20 0.61; O 3.31 0.16 -0.92; Si 0.55 -3.54 0.20; O -1.72 -0.22 -3.15"}, "cell 2": {"from_its_crystal_eV": 7.28, "charge_correction_in_that_eV": 1.4, "film's_bonds_changed": {"broken": {"Si–O": 1}, "made": {"Si–O": 1}}, "neighbours_Å": "O 1.94, O 2.26, O 2.45, O 2.75", "guest's_Bader_charge_e": 1.39, "cell's_moment_μB": 5.0, "guest's_Hirshfeld_moment_μB": 4.31, "highest_filled_level": {"over_the_film's_valence_edge_eV": 0.05, "share_on_the_guest": 0.7}, "lowest_empty_level": {"over_the_film's_valence_edge_eV": 2.96, "share_on_the_guest": 0.8}, "atoms_within_3.6_Å_of_the_guest_xyz": "O -0.94 1.54 0.69; O 1.53 -1.10 -1.24; O 0.74 1.19 -2.01; O 1.92 1.50 1.27; O -1.82 0.81 -2.11; Si 1.81 0.03 -2.48; O -1.05 -1.65 -2.41; Si -0.68 1.81 -2.60; O 3.10 -0.79 0.76; Si 2.71 -1.92 -0.31; Si -1.54 2.39 1.90; Si 2.81 0.29 1.94; O -0.95 -3.37 -0.38; O 1.80 -0.28 3.07; Si -2.29 -0.64 -2.68"}}}, "+3": {"mean_from_its_crystal_eV": {"r²SCAN": 9.33, "r²SCAN+rVV10": 9.16, "PBEsol": 9.79}, "mean_from_the_free_atom_eV": {"r²SCAN": 1.83, "r²SCAN+rVV10": 1.21, "PBEsol": 1.0, "HSE06": 1.57, "DD-PBE0": 0.97}, "r²SCAN_lowest_sites": {"cell 1": {"from_its_crystal_eV": 9.97, "charge_correction_in_that_eV": 3.26, "film's_bonds_changed": "none", "neighbours_Å": "O 2.06, O 2.07, O 2.12, O 2.13, O 2.46, O 2.77", "guest's_Bader_charge_e": 1.92, "cell's_moment_μB": 4.0, "guest's_Hirshfeld_moment_μB": 3.3, "highest_filled_level": {"over_the_film's_valence_edge_eV": -1.6, "share_on_the_guest": 0.61}, "lowest_empty_level": {"over_the_film's_valence_edge_eV": 0.57, "share_on_the_guest": 0.74}, "atoms_within_3.6_Å_of_the_guest_xyz": "O 1.26 0.60 1.51; O -1.18 -0.62 -1.59; O 1.83 -1.05 -0.18; O -1.14 1.78 0.25; O 0.77 0.91 -2.15; O -2.38 0.00 1.41; Si 2.43 -0.66 1.38; O -0.76 -2.84 0.22; Si -0.37 0.07 -2.96; Si -2.03 1.56 1.69; O 1.02 2.96 -0.59; O -0.83 1.55 2.80; Si -0.57 3.23 -0.48; Si 1.80 2.19 -1.80; Si 0.78 1.71 2.79; Si -2.89 -1.09 -1.72; Si 2.38 -2.40 -1.15"}, "cell 2": {"from_its_crystal_eV": 8.7, "charge_correction_in_that_eV": 3.12, "film's_bonds_changed": {"broken": {"Si–O": 2}, "made": {"Si–O": 2}}, "neighbours_Å": "O 1.93, O 2.12, O 2.14, O 2.27, O 2.60, O 2.72", "guest's_Bader_charge_e": 1.9, "cell's_moment_μB": 4.0, "guest's_Hirshfeld_moment_μB": 3.31, "highest_filled_level": {"over_the_film's_valence_edge_eV": -1.19, "share_on_the_guest": 0.61}, "lowest_empty_level": {"over_the_film's_valence_edge_eV": 1.22, "share_on_the_guest": 0.78}, "atoms_within_3.6_Å_of_the_guest_xyz": "O 1.49 -0.70 -1.00; O 0.62 -1.49 1.37; O -0.60 1.19 -1.68; O -1.75 0.66 1.30; O 1.69 0.67 1.86; O -1.88 -1.04 -1.66; O 1.93 1.73 -1.36; O -0.28 -2.86 -0.68; Si 2.66 0.27 -1.58; Si 1.84 -0.87 2.36; Si -1.84 0.36 -2.50; Si 0.26 -3.07 0.83; Si 0.68 2.17 -2.28; Si -1.21 -2.55 -1.98; Si -1.81 2.29 1.86; Si -2.84 -0.51 1.94; O -1.29 3.20 0.65"}}}}, "doubts": ["Some of these results are doubtful; see the notes after them."], "notes_on_the_results": {"doubts": ["No lower charge than the stablest was tried.", "At charge 0 in cell 2, the state in DD-PBE0 has a moment of about 3 μB, but the structure was found with 1."]}, "run_times": ["the guest's starting places, by geometry alone, 2 runs: 10 to 17 s each on 4 vCPUs (AMD EPYC, AMD EPYC 9755).", "relaxations with a learned potential, and not DFT, 16 runs (121 atoms): 4 to 24 s each on one shared H100.", "relaxations at each charge, in r²SCAN at the searches' cutoff, in our DFT code (121 atoms): 249 s on one H200.", "single points in r²SCAN, then r²SCAN+rVV10, then PBEsol, with the search for lower states, in our DFT code, 10 runs (120 to 121 atoms): 51 to 588 s each on 8 vCPUs (AMD EPYC, AMD EPYC 9755).", "single points in HSE06, then DD-PBE0, with the search for lower states, in our DFT code, 2 runs (120 atoms): 13 to 21 s each on one H200.", "single points in HSE06, then DD-PBE0, with the search for lower states, in our DFT code, 8 runs (121 atoms): 28 to 60 s each on one H100.", "relaxations of the film with the guest taken out, in r²SCAN at the searches' cutoff, in our DFT code, 2 runs (120 atoms): 313 to 394 s each on 4 vCPUs (AMD EPYC 9755).", "relaxations at each charge, in r²SCAN at the searches' cutoff, in our DFT code (121 atoms): 223 s on one H100.", "relaxations at each charge, in r²SCAN at the searches' cutoff, in our DFT code (121 atoms): 2,960 s on 4 vCPUs (AMD EPYC 9755).", "single points in r²SCAN, with the search for lower states, in our DFT code (120 atoms): 65 s on 8 vCPUs (AMD EPYC 9755).", "the free atom in r²SCAN, in our DFT code (1 atoms): 25 s on 8 vCPUs (AMD EPYC).", "the free atom in r²SCAN+rVV10, in our DFT code (1 atoms): 38 s on 8 vCPUs (AMD EPYC).", "the free atom in PBEsol, in our DFT code (1 atoms): 18 s on 8 vCPUs (AMD EPYC).", "the free atom in HSE06, in our DFT code (1 atoms): 29 s on 8 vCPUs (AMD EPYC).", "the free atom in DD-PBE0, in our DFT code (1 atoms): 52 s on 8 vCPUs (AMD EPYC).", "the guest's own crystal, relaxed in r²SCAN, in our DFT code (2 atoms): 18 s on 8 vCPUs (AMD EPYC).", "the guest's own crystal, relaxed in r²SCAN+rVV10, in our DFT code (2 atoms): 19 s on 8 vCPUs (AMD EPYC).", "the guest's own crystal, relaxed in PBEsol, in our DFT code (2 atoms): 13 s on 8 vCPUs (AMD EPYC)."]}